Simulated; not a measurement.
{"formula": "V2MoSi6", "space_group": "C222", "property": "magnetic ground state among collinear orders", "method": {"name": "r²SCAN", "program": "dft", "known_error": "On metals of V to Ni other than oxides and halides in our tests, it told rightly whether a magnet has a net moment or is an antiferromagnet in 82 of 96, made strong magnets' net moments 14% too large on average, and gave moments to 13 of 22 that have no magnetic order. Its competing phases and elements may have used any of our builds. Put on one zero, their energies agreed within 0.13 meV per atom in nine of ten, but about one magnetic run in fifty ended in another state."}, "notes": ["The moments are spins alone, and a site's is that within a sphere whose radius is about 0.4 of its atom's shortest bond.", "Plain r²SCAN's moments in the antiferromagnetic metals that we tested were about right where the measured ones are large, but 1 to 2 μB too high where those are about 2 μB or less. Plain r²SCAN also gives moments, small or large, to many metals that have no magnetic order."], "caution": "Some of these results are doubtful; see the notes after them.", "structure": {"cell": {"a": 4.573, "b": 7.904, "c": 6.371}, "sites": [["V", "4k", 0.25, 0.25, 0.6668], ["Mo", "2a", 0, 0, 0], ["Si", "4g", 0, 0.336, 0], ["Si", "8l", 0.24, 0.4176, 0.3375]], "relaxed_in": "r²SCAN", "starting_structure": "a calculated one, made by putting other elements into a structure from the Materials Project or the Crystallography Open Database and relaxing it with the learned potential PET-OMat"}, "values": {"magnetic_order": "antiferromagnetic", "kind_of_order_is_decided_in_this_method": false, "net_moment_μB_per_formula_unit": 0.0, "site_moments_μB": {"V": [0.2, -0.2]}, "list_of_orders": [{"order": "the ground state's order (spins opposed in all of the V–V pairs at 4.49 Å)", "energy_meV_per_magnetic_atom": -2.3}, {"order": "no moments", "energy_meV_per_magnetic_atom": 0}]}, "ground_state": {"method": "r²SCAN", "program": "dft", "energy_above_hull_meV_per_atom": 12}, "notes_on_the_results": {"notes": ["By their coarse meshes of k-points, the list's energies can be several meV off.", "The magnetic order is undecided, since the lowest states are too close to rank with confidence. One of them has a net moment of 0.3 μB per formula unit, and the values are for another. Spins are parallel out to 3.12 Å, and opposed in all of the V–V pairs at 4.49 Å and in 2/3 at 4.57 Å. The spins form alternating (010) layers, 4.0 Å apart. Only some starts reach its moments, and DFT often gives such a metal moments that the real one lacks, so this one's may not be real.", "This is the lowest state found from ten collinear starts. The list's distances and energies, per V, are from rougher runs with fewer k-points, on the structure relaxed from parallel spins. With the full k-points, and relaxed only where that promised a gain, this state lies 1.3 meV per V below the state without moments. Relaxing this order promised next to no gain, so its structure is the one to which the parallel start relaxed."]}}